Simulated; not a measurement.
{"formula": "NaTlPtO4", "space_group": "Imma", "property": "electric field gradients and quadrupole couplings", "method": {"name": "r²SCAN", "program": "dft", "known_error": "In our tests on 74 crystals, 83 quadrupole couplings of various elements lay typically 10% from the measured ones, and within 25% four times in five, though small ones can be far off."}, "notes": ["The gradients are for atoms at rest. Vzz is the tensor's principal value of largest size. A coupling is the size of eQVzz/h, for the isotope's tabulated quadrupole moment Q (Stone, IAEA, INDC(NDS)-0833, 2021). A site's number counts its element's sites in the structure's order.", "Spin–orbit coupling is left out, which can move the gradients at and beside Tl and Pt. In our tests it moved some heavy elements' by next to nothing, and Bi's in Bi₂Se₃ by over half.", "We haven't compared a gradient at Tl with measurement, so the known error doesn't cover it.", "The remaining notes are on the crystal's structure and ground state.", "In our tests on compounds of Rh, Ir, Pd, Pt or Au with oxygen or a halogen, the gap in r²SCAN was typically 30 to 50% narrower than HSE06's, which may itself be too wide."], "values": {"sites": {"Na": {"Vzz_1e21_V_per_m2": -0.61, "asymmetry": 0.44, "Vzz_axis": "along c", "isotope": "23Na", "quadrupole_coupling_size_MHz": 1.53, "highest_NQR_line_MHz": 0.792}, "Tl": {"Vzz_1e21_V_per_m2": 31.4, "asymmetry": 0.68}, "Pt": {"Vzz_1e21_V_per_m2": null}, "O1": {"Vzz_1e21_V_per_m2": -10.1, "asymmetry": 0.57, "isotope": "17O", "quadrupole_coupling_size_MHz": 6.27, "highest_NQR_line_MHz": 1.78}, "O2": {"Vzz_1e21_V_per_m2": 8.37, "asymmetry": 0.72, "isotope": "17O", "quadrupole_coupling_size_MHz": 5.18, "highest_NQR_line_MHz": 1.43}}}, "structure": {"cell": {"a": 6.259, "b": 6.614, "c": 9.574}, "sites": [["Na", "4e", 0, 0.25, 0.6175], ["Tl", "4a", 0, 0, 0], ["Pt", "4c", 0.25, 0.25, 0.25], ["O", "8h", 0, 0.0528, 0.2449], ["O", "8i", 0.2394, 0.25, 0.0402]], "relaxed_in": "r²SCAN", "starting_structure": "a calculated one from the Alexandria database"}, "ground_state": {"method": "r²SCAN", "program": "dft", "energy_above_hull_meV_per_atom": 49, "magnetic_order": "none"}, "notes_on_the_results": {"notes": ["In 10²¹ V/m², Vzz comes out as −14.6 (asymmetry 0.29) at Pt. That isn't given as a value, since it's what is left of large parts that cancel, on which our codes have disagreed."]}, "run_times": {"this_property": ["r²SCAN single point with electric field gradients (14 atoms, 192 k-points): 10 s on 4 vCPUs (Intel Xeon)."]}}